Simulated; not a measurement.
{"formula": "BaPr2Sc2O7", "space_group": "P4_2/mnm", "property": "point defect", "of": {"defect": "Pr vacancy"}, "method": {"name": "HSE06 supercell at one k-point, with the atoms held where r²SCAN left them after a search in PBEsol, and corrected for its size", "program": "VASP 6.6.1, with our DFT code for the band gap and the permittivities, and pydefect 0.10.1 for the correction", "known_error": "This sort of defect wasn't checked systematically, but donors' levels deeper than 0.1 eV were 0.3 eV from measured ones on average, and anion vacancies' 0.5 eV; it binds localised holes less deeply than our study in r²SCAN, by up to 2 eV in the widest gaps."}, "notes": ["At a charge of −1 or above, the vacancy's holes can bond the anions around it in many ways. So further starting structures brought those anions together, or moved one towards the empty site. The most promising new structures, if any, were also relaxed in r²SCAN, and count where it finds them clearly lower. A still lower one isn't ruled out. A real Pr ion may take a hole itself, and turn tetravalent, so a state or level that has holes on other atoms may not be real.", "Only the nearest neighbours are listed, so longer bonds may be left out.", "The remaining notes are on the crystal's structure and ground state.", "Pr is calculated as trivalent, with its 4f electrons held in the core, so their moment and levels are left out. Its PAW file is pslibrary's, regenerated with an added f projector that was set by agreement with VASP.", "Pr's filled 4f level can really lie above the anions' bands, and narrow the gap greatly.", "The gap in r²SCAN is usually too narrow, unless a real 4f level lies inside it."], "caution": "Some of these results are doubtful; see the notes after them.", "values": {"host_band_gap_eV": 5.18, "stable_charges": [3, 1, 0, -1, -3], "further_charges_may_be_stable": true, "transition_levels": [{"charges": "+3/+1", "above_valence_band_eV": 0.34, "below_conduction_band_eV": 4.83}, {"charges": "+1/0", "above_valence_band_eV": 1.06, "below_conduction_band_eV": 4.12}, {"charges": "0/-1", "above_valence_band_eV": 1.41, "below_conduction_band_eV": 3.76}, {"charges": "-1/-3", "above_valence_band_eV": 1.44, "below_conduction_band_eV": 3.74}]}, "structure": {"cell": {"a": 5.812, "c": 20.51}, "sites": [["Ba", "4f", 0.2408, 0.2408, 0], ["Pr", "8j", 0.2278, 0.2278, 0.1836], ["Sc", "8j", 0.2436, 0.2436, 0.3996], ["O", "4e", 0, 0, 0.0939], ["O", "4e", 0, 0, 0.3736], ["O", "4g", 0.283, 0.717, 0], ["O", "8h", 0, 0.5, 0.1116], ["O", "8j", 0.3087, 0.3087, 0.2918]], "relaxed_in": "r²SCAN", "starting_structure": "a calculated one from the Materials Project"}, "ground_state": {"method": "r²SCAN", "program": "our DFT code", "energy_above_hull_meV_per_atom": 0, "magnetic_order_without_4f_moments": "none"}, "notes_on_the_results": {"notes": ["Charges from +3 to −3 were calculated, in a supercell of 192 atoms whose images lie 11.6 Å apart. There, at one mean-value k-point, away from Γ, VASP relaxed 50 defect structures with PBEsol, and then, with r²SCAN, the best at each charge that the defect held. A relaxation stops, often at its first step in the second functional, once it is predicted to gain under 4 meV more in the first or 8 meV in the second, and that gain is counted. One that runs out of steps may have up to 50 meV left. The size correction (after Kumagai and Oba) uses a static permittivity of 21.", "VASP then ran HSE06 on eight of the defect's structures and on the perfect cell, with the atoms held. Those are the states that were stable in r²SCAN or might become so, and the hybrid hasn't tested any other charge. The valence-band top is the perfect cell's highest level, moved by r²SCAN's step from its k-point to the true top, and the gap of 5.2 eV is HSE06's by our DFT code. The 4f electrons of Pr are held in the core, so any band edge, level or trapping that they would bring is left out.", "As the Fermi level rises through the gap, the defect's charge goes from +3 to +1, then 0, then −1, then −3. (+3/+1) lies 0.34 eV above the valence-band top and 4.83 eV below the conduction-band bottom. It takes more than one electron at once, but there the charge +2 lies 0.03 eV higher, so near that a negative U isn't shown. (+1/0) lies 1.06 eV above the valence-band top and 4.12 eV below the conduction-band bottom. (0/−1) lies 1.41 eV above the valence-band top and 3.76 eV below the conduction-band bottom. (−1/−3) lies 1.44 eV above the valence-band top and 3.74 eV below the conduction-band bottom. It takes more than one electron at once, but there the charge −2 lies 0.09 eV higher, so near that a negative U isn't shown.", "Counting from the valence-band top, the study from r²SCAN's energies, in the same gap, has (+2/+1) at 0.75 eV; (+1/0) at 0.90 eV; (0/−2) at 1.24 eV; (−2/−3) at 1.53 eV. That study's energy at a charge of −2 isn't plain r²SCAN's, whose self-interaction tends to spread a carrier. The trapped hole's energy is taken from its orbital, as calculated in the same structure without that carrier. Not all of that study's levels are settled.", "At a charge of −3, its 7 nearest O (at first 2.32 to 2.62 Å away) move by up to 0.6 Å outwards. At a charge of −1, one O atom nearby moves 3.0 Å, into the empty site, and then has 1 O at 1.50 Å. At a charge of 0, with one unpaired electron and 94% of the atoms' spin on two O, one O atom nearby moves 2.1 Å, and then has 1 O at 1.37 Å. At a charge of +1, one O atom nearby moves 2.2 Å, into the empty site, and then has 2 O at 1.49 Å. At a charge of +3, one O atom nearby moves 2.3 Å, into the empty site, and then has 2 O at 1.43 to 1.46 Å, while one other O atom moves 1.2 Å towards the site, and 4 atoms have between them formed 3 O–O bonds of 1.43 to 1.46 Å.", "At a charge of 0, HSE06 leaves a force of 1.6 eV/Å, net of any in the perfect cell, on an atom, so that state might gain up to some tenths of an eV by relaxing. With self-interaction taken out, the study in r²SCAN traps a hole 1.53 eV from the valence-band top, at a charge of −2. Methods can differ by half an eV or more on such a carrier, even on one structure.", "In the study in r²SCAN, the last hole at a charge of +3 is bound hardly more deeply, if at all, than one that traps itself in the perfect crystal, which gains 0.47 eV with its self-interaction avoided. So it may belong or pass to the host, and that charge may not be stable. HSE06 often makes so wide a gap too narrow, by a few tenths of an eV or, in the widest, by over 2 eV, so levels may lie further from one edge or both than is given, and one just inside the true gap may be missed."]}, "run_times": {"this_property": ["Our DFT code, r²SCAN single point (48 atoms, 16 k-points): 26 s on 4 vCPUs (AMD EPYC).", "Our DFT code, HSE06 single point with band energies (48 atoms, 16 k-points, bands at 1 k-point): 3.0 min on 32 vCPUs (Intel Xeon).", "Our DFT code, r²SCAN single point with band energies (48 atoms, 36 k-points, bands at 4 k-points): 16 s on 16 vCPUs (AMD EPYC).", "Our DFT code, r²SCAN DFPT Γ-point phonons, permittivity and Born charges with their ground state (48 atoms, 16 k-points, 16-point k-mesh for the field's response in a reduced basis): 40 min on 16 vCPUs (AMD EPYC).", "pydefect, finite-size charge corrections, 70 runs: 2 to 6 s each on 4 vCPUs, summing to 3.8 min.", "Its runs, timed or not, include those on the perfect crystal, and the semilocal search for the defect's structures."]}}